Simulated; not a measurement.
{"material": "amorphous Ge₈₅Al₁₀La₅ oxide", "nominal_atomic_percent": {"Al": 3.42, "Ge": 29.06, "La": 1.71, "O": 65.81}, "how_its_cells_were_made": "The learned potential PET-MAD-S 1.6 cooled 6 melts of about 100 atoms (starting temperature 3200 to 3800 K) at 71 to 84 K/ps, with its pressure corrected to DFT's, to 45% of their starting temperature, and then to 300 K in a few ps. VASP, in r²SCAN+rVV10 without spin, then relaxed each glass's atoms and volume at 0 K. Springs kept the hot anions from pairing. So fast a quench leaves more disorder than a real glass has, and the composition may really crystallise or unmix.", "cell": "Number 2 of 6. One cell's values scatter about the glass's.", "atoms_in_the_cell": {"Al": 3, "Ge": 30, "La": 1, "O": 66}, "structure": {"method": "A learned potential's quench, last relaxed in r²SCAN+rVV10 by our DFT code.", "cubic_cell_side_angstrom": 11.487, "positions_angstrom": {"Al": [[10.54, 5.49, 9.73], [10.87, 9.07, 2.96], [3.6, 0.67, 6.2]], "Ge": [[2.37, 1.13, 3.07], [8.47, 8.12, 9.75], [1.43, 1.45, 8.28], [5.84, 6.2, 9.99], [3.69, 6.73, 0.72], [5.44, 5.26, 4.52], [3.71, 2.49, 11.43], [6.68, 6.85, 2.3], [1.96, 10.16, 4.16], [3.73, 6.07, 7.77], [7.86, 9.51, 3.57], [1.25, 0.57, 11.49], [7.83, 3.86, 10.77], [0.81, 5.19, 0.82], [9.55, 7.04, 1.18], [11.13, 3.01, 2.78], [1.58, 9.03, 0.44], [1.8, 4.28, 9.28], [4.09, 7.95, 5.44], [6.11, 10.17, 5.72], [8.15, 2.17, 1.97], [11.43, 5.97, 3.73], [11.37, 6.56, 6.84], [0.16, 8.36, 9.22], [4.91, 3.45, 6.73], [8.93, 8.44, 6.54], [5.09, 2.77, 2.72], [10.55, 10.95, 7.9], [5.93, 1.82, 9.44], [7.66, 10.93, 8.45]], "La": [[9.44, 10.84, 0.37]], "O": [[0.1, 9.17, 1.36], [8.42, 3.53, 0.89], [6.79, 2.55, 3.03], [10.17, 7.34, 9.49], [0.96, 1.3, 9.94], [9.68, 2.05, 2.87], [5.07, 6.42, 1.76], [10.73, 6.06, 0.33], [11.26, 0.58, 0.84], [1.08, 6.01, 2.43], [2.88, 8.21, 1.25], [6.84, 5.98, 3.79], [0.24, 0.56, 7.31], [4.73, 3.29, 1.08], [2.38, 0.27, 4.9], [3.4, 7.61, 7.01], [11.27, 5.38, 8.09], [0.53, 4.69, 10.44], [7.47, 10.23, 6.85], [6.2, 0.29, 8.64], [0.26, 3.57, 1.25], [10.13, 9.74, 6.73], [6.92, 8.58, 2.41], [4.64, 10.8, 6.26], [7.89, 0.65, 1.22], [1.06, 2.2, 3.49], [0.41, 9.43, 4.29], [8.07, 8.01, 8.01], [6.84, 10.77, 4.22], [3.2, 9.0, 4.4], [2.93, 0.82, 7.79], [4.49, 4.09, 3.64], [10.64, 4.42, 3.76], [10.28, 7.31, 2.9], [9.15, 0.38, 8.43], [4.09, 1.37, 3.07], [0.7, 6.31, 5.27], [6.25, 4.66, 10.71], [2.45, 1.6, 0.88], [4.46, 2.1, 5.79], [7.17, 7.23, 10.43], [11.06, 10.03, 9.37], [4.73, 1.34, 10.61], [8.36, 8.51, 4.89], [1.21, 7.98, 10.54], [9.35, 9.94, 2.74], [4.43, 6.98, 10.65], [9.18, 8.4, 0.12], [8.06, 6.2, 1.43], [2.02, 10.96, 2.56], [9.81, 6.96, 6.22], [0.68, 7.97, 7.62], [5.41, 6.11, 8.31], [3.08, 3.42, 10.13], [9.0, 4.76, 9.88], [7.48, 2.26, 10.11], [6.11, 4.45, 5.92], [2.44, 5.86, 8.92], [5.51, 3.08, 8.33], [2.55, 5.42, 0.48], [3.56, 4.57, 6.88], [1.28, 3.17, 8.02], [4.15, 6.41, 4.65], [2.05, 10.53, 11.2], [5.76, 8.47, 5.52], [8.07, 9.89, 9.84]]}}, "density": {"method": "The volume that VASP's r²SCAN+rVV10 gave after the learned potential's quench.", "known_error": "It was 4% from the measured density (root mean square) in 45 oxide glasses and dense films.", "g_per_cm3": 3.78}, "thermal_conductivity": {"method": "Calculated by the harmonic theory of Allen and Feldman, in r²SCAN+rVV10 without spin, by our plane-wave PAW DFT code. That relaxed the cell's atoms again at its volume, to 0.003 eV/Å, and found its force constants by perturbation theory, at 500 eV and Γ. They were interpolated to 4×4×4 wavevectors, with the long-ranged forces of the Born charges. A mode's diffusivity sums its couplings to the others by the heat flux, and we gave that sum's delta function a Gaussian's standard deviation of 1.1 meV, which is four spacings of the lower half of the modes. The modes have Bose–Einstein statistics, and the structure is frozen at every temperature. Anharmonicity, the long free paths of sound waves, any electrons' heat and a film's interfaces are left out.", "known_error": "It usually reads low, and it failed its check on films. For about 55 bulk oxide glasses at room temperature, it gave a median 0.8 of the measured value, and 0.65 to 1.1 for eight in ten. About a quarter of those were measured as diffusivities, which we multiplied by our own heat capacities. For 19 oxide and nitride films the median was 0.8 too, but that range was 0.5 to 1.6, and it predicted the changes between one laboratory's films no better than assuming none. In–Zn and In–Ga–Zn oxides read 0.45 to 0.75, and no oxide of Hf or Zr could be checked. Other temperatures are nearly unchecked, and the cold values can be much lower still, as Si₃N₄'s was at 100 K.", "at_300_k_w_per_m_k": 0.619, "along_x_y_and_z_at_300_k_w_per_m_k": [0.64, 0.606, 0.611], "by_temperature_w_per_m_k": {"100 K": 0.377, "150 K": 0.482, "200 K": 0.545, "250 K": 0.588, "300 K": 0.619, "400 K": 0.66, "500 K": 0.684, "600 K": 0.699}}, "dielectric_response": {"method": "Perturbation theory in r²SCAN+rVV10 by our DFT code, on a shifted 2×2×2 mesh, with the ions' part from the harmonic modes at Γ. One soft mode can dominate that part in a cell.", "known_error": "These weren't themselves checked against measurements. In 356 oxide cells both constants were a median 2% above those of a method in VASP, whose static constant erred by about 25% against measured oxides. That one was 1.6 to 1.8 times too high for five of nine films with much La or Zr, and only 0.4 to 0.6 of the four highest measured constants, those of Nb₂O₅, SrTa₂O₆, LaLuO₃ and a bismuth borate.", "electronic_dielectric_constant": 2.75, "static_dielectric_constant": 7.19, "mean_born_charges_e": {"Al": 2.82, "Ge": 3.35, "La": 3.87, "O": -1.71}}, "run_times": ["r²SCAN+rVV10 relaxation, perturbation theory with a field and Allen–Feldman sums in our DFT code (100 atoms): 653 s on 16 vCPUs (AMD EPYC)."]}